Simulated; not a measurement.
{"formula": "BaCuIrO5", "space_group": "C2/c", "property": "relaxed structure and formation energy", "method": {"name": "r²SCAN+U (U = 3 eV on Cu)", "program": "our DFT code", "known_error": "On oxides, oxysalts and halides of mono- and divalent Cu in our tests, each left out of the fit of its elements' energies, it missed measured formation enthalpies by 0.02 eV per atom on average. Its competing phases and elements may have used any of our builds. Put on one zero, their energies agreed within 0.13 meV per atom in nine of ten, but about one magnetic run in fifty ended in another state."}, "notes": ["A learned potential took the relaxation's first steps, and DFT finished it. No distortion of lower symmetry was looked for, except any that an order of spins or orbitals brings, so the crystal may be unstable against one.", "The values with spin–orbit coupling rest on a further run, with no atom moved and the spins started along c. All the others leave it out. In our tests on six compounds, our DFT code and VASP differed by 0.01 eV per atom on average in the coupling's effect on the formation energy.", "The hull is built from a list of measured and predicted phases of these elements, in the same method. Most of those were relaxed by a learned potential and then loosely by DFT, which in a few left the potential's cell as it was.", "The energies of the metals with a U, and of O₂, F₂ and Cl₂, each have a shift that is fitted to measured formation enthalpies.", "A label such as O1 counts that element's sites, in the structure's order.", "The formation energy is relative to bcc Ba, Cu's fitted energy, fcc Ir and O₂'s fitted energy.", "Our list of phases has no other structure of this formula, so none was compared.", "Its gap is called direct or indirect in the zone of the magnetic cell, which is twice as large as the crystal's primitive cell and folds its bands.", "The magnetic orders were compared without spin–orbit coupling, which is strong on Ir, and can change which is lowest.", "r²SCAN+U can choose the wrong magnetic order, or give one to a crystal that really has none.", "Where Cu is beyond divalent, the gap and the moments can be false: r²SCAN with a U gave both to LaCuO₃, whose films are paramagnetic metals (Wang et al., arXiv:2504.07369, 2025)."], "caution": "Some of these results are doubtful; see the notes after them.", "structure": {"cell": {"a": 6.467, "b": 9.632, "c": 7.306, "beta": 107.31}, "sites": [["Ba", "4e", 0, 0.339, 0.25], ["Cu", "4e", 0, 0.6868, 0.25], ["Ir", "4a", 0, 0, 0], ["O", "4e", 0, 0.0651, 0.25], ["O", "8f", 0.0797, 0.1852, 0.588], ["O", "8f", 0.2008, 0.443, 0.9411]], "relaxed_in": "r²SCAN+U (U = 3 eV on Cu)", "before_relaxation": {"source": "a calculated one from the Alexandria database", "space_group": "C2/c", "cell": {"a": 6.971, "b": 9.676, "c": 7.392, "beta": 112.73}, "sites": [["Ba", "4e", 0, 0.3381, 0.25], ["Cu", "4e", 0, 0.6941, 0.25], ["Ir", "4a", 0, 0, 0], ["O", "4e", 0, 0.0641, 0.25], ["O", "8f", 0.0924, 0.186, 0.5962], ["O", "8f", 0.2139, 0.4373, 0.9178]]}}, "values": {"formation_energy_eV_per_atom": -1.42, "energy_above_hull_meV_per_atom": 91, "band_gap_eV": 0.09, "gap_is_direct": false, "least_direct_gap_eV": 0.12, "density_g_per_cm3": 7.23, "volume_Å3_per_atom": 13.58, "magnetic_order": "antiferromagnetic", "kind_of_order_is_decided_in_this_method": true, "net_moment_μB_per_formula_unit": 0.0, "formation_energy_with_spin_orbit_eV_per_atom": -1.431, "band_gap_with_spin_orbit_eV": 0.0, "dimensions_of_bonding": 3, "is_polar": false, "nearest_neighbours_Å": {"Cu–O": 1.88, "Ir–O": 1.91, "Ba–O": 2.63}, "neighbours": {"Ba": "9 O at 2.63 to 3.09 Å", "Cu": "4 O (2 at 1.88 and 2 at 2.03 Å) [CuO₄, with angles of 98, 102, 104 and 127°]", "Ir": "6 O (2 at 1.91 and 4 at 1.93 Å) [IrO₆ octahedron, angles 87 to 93°]", "O1": "2 Ir at 1.93 Å (142° apart) and 1 Ba at 2.64 Å", "O2": "1 Cu at 1.88 Å, 1 Ir at 1.91 Å (Cu–O–Ir 136°) and 2 Ba at 2.63 and 2.79 Å", "O3": "1 Ir at 1.93 Å, 1 Cu at 2.03 Å (Ir–O–Cu 136°) and 2 Ba at 2.64 and 3.09 Å"}, "shortest_distances_of_other_pairs_Å": {"Ba–Cu": 3.35, "Cu–Ir": 3.53, "Ba–Ir": 3.56, "Ir–Ir": 3.65}, "lowest_mixture_of_other_formulas": [{"formula": "Ba4Ir6O19", "space_group": "I23", "share_of_atoms": 0.362, "formation_energy_eV_per_atom": -1.671, "structure_is_by_analogy": true}, {"formula": "Ba3Ir2O9", "space_group": "R-3c", "share_of_atoms": 0.35, "formation_energy_eV_per_atom": -2.007, "structure_is_from": "Alexandria"}, {"formula": "CuO", "space_group": "C2/c", "share_of_atoms": 0.25, "formation_energy_eV_per_atom": -0.813, "structure_is_from": "the Materials Project"}, {"formula": "O2", "share_of_atoms": 0.037}], "energy_above_that_mixture_meV_per_atom": 91}, "notes_on_the_results": {"notes": ["Through its 9 O, Ba shares edges with 4 Ba, 3 Cu and 4 Ir, and corners with 2 Cu and 2 Ir. Through its 4 O, Cu shares edges with 3 Ba, and corners with 2 Ba and 4 Ir. Through its 6 O, Ir shares edges with 4 Ba, and corners with 2 Ba, 4 Cu and 2 Ir (Ir–O–Ir 142°).", "Occupations of the d shells' natural orbitals, out of 1 for each spin, with U = 3 eV on Cu: Cu, majority 0.99 × 4, 0.97 and minority 0.99 × 2, 0.98 × 2, 0.45.", "The electrons with a U may settle in several states, and this is the lowest that a search found in this cell.", "With spin–orbit coupling any gap is at most 0.03 eV.", "The crystal has moments on Ir, which has no U, and in our tests on such compounds so narrow a gap in r²SCAN+U was typically a seventh of HSE06's."]}, "run_times": {"relaxation_and_ground_state": ["The learned potential PET-MAD, first guess at the structure, which DFT may not use (16 atoms): 11 s on 4 vCPUs (AMD EPYC).", "Our DFT code, r²SCAN+U single point, 5 runs: from 20 s (32 atoms, 12 k-points, spin-polarised, light settings) to 30 s (16 atoms, 48 k-points, spin-polarised) on 4 vCPUs (AMD EPYC), summing to 2.0 min.", "Our DFT code, r²SCAN+U single point, 20 runs (spin-polarised): from 13 s (16 atoms, 144 k-points, light settings) to 39 s (32 atoms, 72 k-points, light settings) on 16 vCPUs (AMD EPYC), summing to 7.9 min.", "Our DFT code, r²SCAN+U search for the lowest filling of the orbitals, 2 runs (spin-polarised, light settings): 47 s (32 atoms, 6 k-points) and 99 s (16 atoms, 18 k-points) on 4 vCPUs (AMD EPYC).", "Our DFT code, r²SCAN+U relaxation, 6 runs (spin-polarised): from 24 s (32 atoms, 48 k-points, 2 steps) to 62 s (32 atoms, 90 k-points, 7 steps) on 16 vCPUs (AMD EPYC), summing to 4.0 min.", "Our DFT code, r²SCAN+U single point with band energies, 3 runs (32 atoms, spin-polarised): from 21 s (36 k-points, bands at 13 k-points) to 96 s (90 k-points, bands at 123 k-points) on 16 vCPUs (AMD EPYC), summing to 2.5 min.", "Our DFT code, r²SCAN+U+SOC single point with band energies (32 atoms, 36 k-points, bands at 13 k-points): 60 s on 16 vCPUs (AMD EPYC).", "Together these used 4.4 vCPU-hours."]}}